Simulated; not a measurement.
{"formula": "CaCu4Au", "space_group": "F-43m", "property": "relaxed structure and formation energy", "method": {"name": "r²SCAN", "program": "dft", "known_error": "On alloys and other crystals with few anions or none in our tests, it missed measured formation enthalpies by 0.05 eV per atom and volumes by 1.5% on average. Its competing phases and elements may have used any of our builds. Put on one zero, their energies agreed within 0.13 meV per atom in nine of ten, but about one magnetic run in fifty ended in another state."}, "notes": ["A learned potential took the relaxation's first steps, and DFT finished it. No distortion of lower symmetry was looked for, except any that an order of spins or orbitals brings, so the crystal may be unstable against one.", "The values with spin–orbit coupling rest on a further run, with no atom moved. All the others leave it out.", "The hull is built from a list of measured and predicted phases of these elements, in the same method. Most of those were relaxed by a learned potential and then loosely by DFT, which in a few left the potential's cell as it was.", "In our tests the cohesive energies of 22 transition metals missed by 0.4 eV per atom on average, and a compound carries its elements' errors in proportion.", "The states at the Fermi level are averaged over about 0.1 eV.", "The formation energy is relative to fcc Ca, fcc Cu and fcc Au.", "Our list of phases has no other structure of this formula, so none was compared."], "structure": {"cell": {"a": 7.083}, "sites": [["Ca", "4a", 0, 0, 0], ["Cu", "16e", 0.6242, 0.6242, 0.6242], ["Au", "4c", 0.25, 0.25, 0.25]], "relaxed_in": "r²SCAN", "before_relaxation": {"source": "a calculated one from the Alexandria database", "space_group": "F-43m", "cell": {"a": 7.179}, "sites": [["Ca", "4a", 0, 0, 0], ["Cu", "16e", 0.6243, 0.6243, 0.6243], ["Au", "4c", 0.25, 0.25, 0.25]]}}, "values": {"formation_energy_eV_per_atom": -0.207, "energy_above_hull_meV_per_atom": 77, "cohesive_energy_eV_per_atom": 3.72, "band_gap_eV": 0.0, "states_at_fermi_level_per_eV_per_atom": 0.45, "unenhanced_sommerfeld_coefficient_mJ_per_K2_per_mol_of_atoms": 1.06, "density_g_per_cm3": 9.18, "volume_Å3_per_atom": 14.81, "magnetic_order": "none", "formation_energy_with_spin_orbit_eV_per_atom": -0.21, "band_gap_with_spin_orbit_eV": 0.0, "states_at_fermi_level_with_spin_orbit_per_eV_per_atom": 0.41, "dimensions_of_bonding": 3, "is_polar": false, "nearest_neighbours_Å": {"Cu–Cu": 2.49, "Cu–Au": 2.93, "Ca–Cu": 2.94}, "neighbours": {"Ca": "12 Cu at 2.94 Å and 4 Au at 3.07 Å", "Cu": "6 Cu (3 at 2.49 and 3 at 2.52 Å), 3 Au at 2.93 Å and 3 Ca at 2.94 Å [icosahedron]", "Au": "12 Cu at 2.93 Å and 4 Ca at 3.07 Å"}, "lowest_mixture_of_other_formulas": [{"formula": "Cu", "share_of_atoms": 0.667}, {"formula": "CaAu", "space_group": "P2_1/m", "share_of_atoms": 0.333, "formation_energy_eV_per_atom": -0.853, "structure_is_by_analogy": true}], "energy_above_that_mixture_meV_per_atom": 77}, "notes_on_the_results": {"notes": ["No lower state came from starting with parallel spins."]}, "run_times": {"relaxation_and_ground_state": ["The learned potential PET-MAD, first guess at the structure, which DFT may not use (6 atoms): 12 s on 4 vCPUs (AMD EPYC).", "r²SCAN single point, 5 runs (6 atoms): from 7 s (7×7×7 k-mesh, light settings) to 17 s (7×7×7 k-mesh, spin-polarised, light settings) on 4 vCPUs (Intel Xeon), summing to 61 s.", "r²SCAN relaxation (6 atoms, 432 k-points, 3 steps): 16 s on 4 vCPUs (Intel Xeon).", "r²SCAN single point with band energies (6 atoms, 8×8×8 k-mesh, bands at 96 k-points): 26 s on 4 vCPUs (Intel Xeon).", "r²SCAN single point with density of states (6 atoms, 6×6×6 k-mesh, 12×12×12 k-mesh for the density of states): 14 s on 4 vCPUs (Intel Xeon).", "r²SCAN+SOC single point with density of states (6 atoms, 6×6×6 k-mesh, 12×12×12 k-mesh for the density of states): 27 s on 16 vCPUs (Intel Xeon).", "Together these used 16 vCPU-minutes."]}}